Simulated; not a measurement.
{"formula": "Sr2Ag3Ga4Al", "space_group": "P-4m2", "property": "electric field gradients and quadrupole couplings", "method": {"name": "r²SCAN", "program": "dft", "known_error": "In our tests on 74 crystals, 83 quadrupole couplings of various elements lay typically 10% from the measured ones, and within 25% four times in five, though small ones can be far off."}, "notes": ["The gradients are for atoms at rest. Vzz is the tensor's principal value of largest size. A coupling is the size of eQVzz/h, for the isotope's tabulated quadrupole moment Q (Stone, IAEA, INDC(NDS)-0833, 2021). A site's number counts its element's sites in the structure's order."], "caution": "Some of these results are doubtful; see the notes after them.", "structure": {"cell": {"a": 4.389, "c": 11.195}, "sites": [["Sr", "2g", 0, 0.5, 0.2503], ["Ag", "1a", 0, 0, 0], ["Ag", "2g", 0, 0.5, 0.6335], ["Ga", "1c", 0.5, 0.5, 0.5], ["Ga", "1d", 0, 0, 0.5], ["Ga", "2g", 0, 0.5, 0.867], ["Al", "1b", 0.5, 0.5, 0]], "relaxed_in": "r²SCAN", "starting_structure": "a calculated one from the Alexandria database"}, "values": {"sites": {"Sr": {"Vzz_1e21_V_per_m2": 2.47, "asymmetry": 0.25, "isotope": "87Sr", "quadrupole_coupling_size_MHz": 18.2, "highest_NQR_line_MHz": 3.02}, "Ag1": {"Vzz_1e21_V_per_m2": null}, "Ag2": {"Vzz_1e21_V_per_m2": -2.62, "asymmetry": 0.32}, "Ga1": {"Vzz_1e21_V_per_m2": -4.27, "asymmetry": 0.0, "isotope": "69Ga", "quadrupole_coupling_size_MHz": 17.7, "highest_NQR_line_MHz": 8.84}, "Ga2": {"Vzz_1e21_V_per_m2": -3.83, "asymmetry": 0.0, "isotope": "69Ga", "quadrupole_coupling_size_MHz": 15.8, "highest_NQR_line_MHz": 7.92}, "Ga3": {"Vzz_1e21_V_per_m2": -2.43, "asymmetry": 0.84, "isotope": "69Ga", "quadrupole_coupling_size_MHz": 10.1, "highest_NQR_line_MHz": 5.58}, "Al": {"Vzz_1e21_V_per_m2": -0.98, "asymmetry": 0.0, "Vzz_axis": "along c", "isotope": "27Al", "quadrupole_coupling_size_MHz": 3.46, "highest_NQR_line_MHz": 1.04}}}, "ground_state": {"method": "r²SCAN", "program": "dft", "energy_above_hull_meV_per_atom": 42, "magnetic_order": "none"}, "notes_on_the_results": {"notes": ["In 10²¹ V/m², Vzz comes out as under 0.005 in size at Ag1. That isn't given as a value, since it changes much with the k-points.", "By Löwdin's projections, Al's p orbital along the axis of Vzz holds 0.75 electrons, and the two across it 0.72 each on average. These counts move charge from anions to cations, so they compare only between sites with like neighbours, and to about 0.03 electron. In our tests an imbalance of under 0.2 electron followed the gradient poorly.", "At Sr, Ag2, Ga1, Ga2 and Ga3, a coarser mesh of k-points may change the gradient by up to a quarter, or by 0.04 × 10²¹ V/m² where it is small.", "Where the asymmetry is near 1, Vzz's sign and axis say little."]}, "run_times": {"this_property": ["r²SCAN single point with electric field gradients (10 atoms, 1,960 k-points): 26 s on 16 vCPUs (AMD EPYC).", "r²SCAN single point with electric field gradients (10 atoms, 800 k-points): 53 s on 4 vCPUs (AMD EPYC).", "r²SCAN single point (10 atoms, 384 k-points): 44 s on 4 vCPUs (AMD EPYC).", "Together these used 13 vCPU-minutes."]}}